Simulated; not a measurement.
{"formula": "CaFeAl9", "space_group": "P6_3/mmc", "property": "electric field gradients and quadrupole couplings", "method": {"name": "r²SCAN", "program": "dft", "known_error": "In our tests on 74 crystals, 83 quadrupole couplings of various elements lay typically 10% from the measured ones, and within 25% four times in five, though small ones can be far off."}, "notes": ["The gradients are for atoms at rest. Vzz is the tensor's principal value of largest size. A coupling is the size of eQVzz/h, for the isotope's tabulated quadrupole moment Q (Stone, IAEA, INDC(NDS)-0833, 2021). A site's number counts its element's sites in the structure's order.", "The remaining notes are on the crystal's structure and ground state.", "r²SCAN puts the magnetic metals Cr, Fe and Co too low in energy beside many of their compounds, so one that has been made can seem unstable, most of all where that element is among its competing phases."], "caution": "Some of these results are doubtful; see the notes after them.", "values": {"sites": {"Ca": {"Vzz_1e21_V_per_m2": -0.9, "asymmetry": 0.0, "isotope": "43Ca", "quadrupole_coupling_size_MHz": 0.89, "highest_NQR_line_MHz": 0.191}, "Fe": {"Vzz_1e21_V_per_m2": -1.28, "asymmetry": 0.0}, "Al1": {"Vzz_1e21_V_per_m2": 2.43, "asymmetry": 0.96, "Vzz_axis": "at right angles to c", "isotope": "27Al", "quadrupole_coupling_size_MHz": 8.6, "highest_NQR_line_MHz": 2.29}, "Al2": {"Vzz_1e21_V_per_m2": -2.23, "asymmetry": 0.67, "Vzz_axis": "towards a neighbouring Fe", "isotope": "27Al", "quadrupole_coupling_size_MHz": 7.9, "highest_NQR_line_MHz": 2.21}}}, "structure": {"cell": {"a": 7.414, "c": 8.078}, "sites": [["Ca", "2b", 0, 0, 0.25], ["Fe", "2c", "1/3", "2/3", 0.25], ["Al", "6h", 0.5233, 0.0466, 0.25], ["Al", "12k", 0.2096, 0.4192, 0.0217]], "relaxed_in": "r²SCAN", "starting_structure": "a guess, made by putting other elements into another crystal's structure, and relaxing or resizing it with learned potentials"}, "ground_state": {"method": "r²SCAN", "program": "dft", "energy_above_hull_meV_per_atom": 15, "magnetic_order": "none"}, "notes_on_the_results": {"notes": ["By Löwdin's projections, Al1's p orbital along the axis of Vzz holds 0.64 electrons, and the two across it 0.72 each on average; Al2's p orbital along the axis of Vzz holds 0.82 electrons, and the two across it 0.71 each on average. These counts move charge from anions to cations, so they compare only between sites with like neighbours, and to about 0.03 electron. In our tests an imbalance of under 0.2 electron followed the gradient poorly.", "At Ca and Fe, a coarser mesh of k-points may change the gradient by up to a quarter, or by 0.04 × 10²¹ V/m² where it is small.", "Where the asymmetry is near 1, Vzz's sign and axis say little."]}, "run_times": {"this_property": ["r²SCAN single point with electric field gradients, 2 runs (22 atoms): 9 s (294 k-points) and 11 s (648 k-points) on 16 vCPUs (AMD EPYC).", "r²SCAN single point (22 atoms, 294 k-points): 10 s on 16 vCPUs (AMD EPYC).", "Together these used 8.0 vCPU-minutes."]}}